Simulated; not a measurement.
{"formula": "SrCu2Sb2O4Se2", "space_group": "I4/mmm", "property": "Mössbauer parameters", "of": {"nucleus": "121Sb"}, "method": {"name": "r²SCAN+rVV10", "program": "dft", "known_error": "In our tests its isomer shifts missed 16 measured ones by 0.5 mm/s on average, and its quadrupole couplings missed 83 measured ones of various elements, three of them Sb's, by 10% in the median."}, "notes": ["The parameters are for atoms at rest. Velocities are for the γ ray of 37.13 keV. The coupling is eQVzz, for the ground level's tabulated quadrupole moment Q of −543 mb (Stone, IAEA, INDC(NDS)-0833, 2021).", "The isomer shift is against InSb, from the density at the nucleus by a straight line that is fitted to the measured shifts of 16 sites. In our tests that line put InSb itself at +0.47 mm/s, and not at zero. How well it ranks similar crystals hasn't been tested.", "Spin–orbit coupling is left out, which can move the gradients at and beside Sb. In our tests it moved some heavy elements' by next to nothing, and Bi's in Bi₂Se₃ by over half."], "values": {"sites": {"Sb": {"isomer_shift_mm_per_s": -2.33, "quadrupole_coupling_mm_per_s": 8.49, "Vzz_1e21_V_per_m2": -19.4, "asymmetry": 0, "Vzz_axis": "along c"}}}, "structure": {"cell": {"a": 3.765, "c": 26.177}, "sites": [["Sr", "2a", 0, 0, 0], ["Cu", "4d", 0, 0.5, 0.25], ["Sb", "4e", 0, 0, 0.4018], ["O", "8g", 0, 0.5, 0.064], ["Se", "4e", 0, 0, 0.1919]], "relaxed_in": "r²SCAN+rVV10", "starting_structure": "a calculated one from the Alexandria database"}, "ground_state": {"method": "r²SCAN+rVV10", "program": "dft", "energy_above_hull_meV_per_atom": 105, "magnetic_order": "none"}, "notes_on_the_results": {"notes": ["By Löwdin's projections, Sb's valence shell holds 1.60 s and 1.96 p electrons, of which the p orbital along the axis of Vzz holds 0.85 electrons, and the two across it 0.55 each on average. These counts move charge from anions to cations, so they compare only between sites with like neighbours, and to about 0.03 electron. In our tests such counts followed large changes of a gradient, but not always those of about 10%. In a few test crystals an s electron was worth about −19 mm/s of shift, and a p electron +1."]}, "run_times": {"this_property": ["r²SCAN+rVV10 single point with electric field gradients (11 atoms, 1,152 k-points): 12 s on 16 vCPUs (AMD EPYC).", "r²SCAN+rVV10 single point with electric field gradients (11 atoms, 484 k-points): 38 s on 4 vCPUs (Intel Xeon).", "r²SCAN+rVV10 single point (11 atoms, 484 k-points): 55 s on 4 vCPUs (Intel Xeon).", "Together these used 9.4 vCPU-minutes."]}}